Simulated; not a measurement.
{"subject": "A step of wet etching: the Si–O bond of SiF₃–OSi(OH)F₂, attacked in water by OH⁻, with 3 further water molecules", "context": "The cluster is a free molecule that stands for one site of SiO₂, with no lattice to hold it. The etchant is met in TMAH, KOH and ammonia baths. Clusters and etchants are crossed systematically, so this needn't be a workable etch, and one step's rate isn't a film's etch rate.", "cluster_smiles": "O[Si](F)(F)[O:2][Si:1](F)(F)F", "etchant_smiles": "[OH-:3]", "numbered_atoms": "1 is the centre, 2 leaves it, and 3 or an atom like it attacks. Protons on N, O, S and halogens are free to move, so the names are of the starting forms.", "total_charge": -1, "method": {"search": "A learned potential (OrbMol-v2), with a correction for the solvent that we fitted to DFT, searched at random for the complexes, intermediates and saddles, with protons passing directly or by way of the other molecules. It kept only paths on which the named etchant breaks the named bond, though a water may bind the centre too, and which leave the cluster's other bonds whole. So an attack by another of the molecules, on another bond or on a capping group may be faster. Most of that search ran on a quicker network that we taught to copy the potential, which then refined the lowest. All structures are closed shells, so no path by way of radicals, or of the solid's own electrons and holes, was searched.", "structures_and_vibrations": "B3LYP-D4 in PySCF, in a C-PCM continuum of water with SMD's radii (but at least 2 Å for metals), then converged the lowest candidates, followed each saddle downhill to both its ends by relaxations in short steps, and gave the vibrations, by differences of its forces. Its basis is def2-SVP on H to F, and def2-TZVP on heavier atoms without the main groups' f functions, with diffuse functions on N, chalcogens and halogens. Every structure, vibration and energy here is from DFT or beyond. ", "energies": "Final energies are single points by PySCF, in the def2-TZVPD basis with density fitting, in SMD's continuum of water at 25 °C, with SMD18's radii for Br and I and at least 2 Å for each metal. Elements past Kr have def2's scalar-relativistic core potentials, and there is no other relativity, no spin–orbit coupling and no counterpoise correction. The second continuum is C-PCM, with 1.2 times the van der Waals radii (1.32 Å for H, and at least 2.4 Å for metals) and no surface tensions. The values in a vacuum are on the same structures. There most ions with two or more negative charges don't bind their last electrons, which only the basis holds in. CCSD(T) is a composite estimate of its basis limit in a vacuum, with ωB97M-V's solvation energy added: Hartree–Fock in quadruple zeta, MP2's correlation extrapolated from triple and quadruple zeta (both by PySCF), and Psi4's DLPNO-CCSD(T) less its local MP2 in triple zeta, with its normal cut-offs, but for a tight one on pairs and looser ones on triples. The bases are jun-cc-pV(n+d)Z for H, B to F and Al to Cl, cc-pwCVnZ for the d block, and aug-cc-pwCVnZ less its highest diffuse shell for the heavier p block, with core potentials from Cu on. The d block's outer cores and the heavier p block's d shells are correlated, and other cores are frozen. On 14 small reactions of ours, the local approximation was 0.014 eV (0.6% of their mean size) from canonical CCSD(T) on average, and at most 0.04 eV (3%), and bound every complex a little too weakly.", "charges_and_bond_orders": "Charges, Wiberg's bond orders (both in intrinsic atomic orbitals) and frontier levels are ωB97M-V's in SMD. Atoms are numbered by their lines in that point's own structure, and angles are in degrees.", "free_energies": "A free energy adds to each method's energy the zero-point and thermal terms of a rigid rotor and harmonic oscillator, with Grimme's free-rotor entropy for soft modes, at 1 mol/L. Each state is the lowest arrangement that was found for it, with no symmetry number or entropy of conformers, so values are for one bond. Changes of conformer and of hydrogen bonds, the moves of protons away from an intermediate's centre or within the reactants' and products' complexes, and a metal's uptake of water are all taken to be fast.", "barriers_and_rates": "The barrier is the largest rise in free energy along the path, from the separate reactants, their complex, or any intermediate that is reached before that rise's top. B3LYP-D4, with estimated thermal terms, judges which minima off the path are so reached. But where such a minimum seemed deep enough to raise the barrier, and its way in lay within about 30 kJ/mol of that top, ωB97M-V at 25 °C settles it for all methods. Every method's barrier is along the path that is lowest by ωB97M-V, which needn't be its own lowest. Rates are Eyring's, with no tunnelling or recrossing. The continuum is that of pure water at 25 °C at every temperature, which is a rough stand-in for a hot or concentrated bath, and its own entropy is counted in the energy. Bringing molecules together costs a gas's entropy here, so a barrier from the separate reactants probably grows too fast with temperature, by roughly 15 kJ/mol in 100 K, and these rates give no reliable activation energy."}, "known_errors": "These calculations missed their check against measurements, in every method. On 31 measured rates of molecules in water, ωB97M-V's barriers are 13 kJ/mol (17%) off on average, which is over a hundredfold in rate. It orders 49 of 53 clearly different pairs of molecules' rates rightly, but its differences are about as far off as the measured ones are large. Against 19 etch rates of Si, Ge and their compounds, each taken as one site's barrier, it's 27 kJ/mol (30%) off, and orders only 16 of 21 clear pairs rightly, so it doesn't predict selectivities. Its 22 activation energies are 30 kJ/mol (51%) too low on average. No molecule tested an oxidation, fluoride's attack on Si, or any bond of Si or Ge but Si–O, and nothing tested HfO₂, ZrO₂, a low-k film or any III–V compound but AlN. For Si–O bonds, ωB97M-V's barriers are 13 kJ/mol (19%) too high on average for four methylsiloxanes with H₃O⁺ and OH⁻, but 30 (30%) too low against six etch rates of silica. Water's own path also runs in such a bath, so a barrier above water's doesn't mean that this etchant slows the step. In our own tests, three new searches in place of the one, with an earlier and less thorough way of following them up, moved 102 barriers by 4 kJ/mol (6%) on average, 13 of them by over 10, and by at most 26. Converging and vibrating the structures again in a triple-zeta basis on every atom moved 21 smaller cases' barriers by 1.2 kJ/mol (1.4%) on average, and by at most 4. The forces leave out the grid's response. Adding it, on a finer grid, moved 34 structures' free energies by 0.3 kJ/mol on average (0.4% of a typical barrier), and by at most 3.", "separate_reactants": {"about": "The zero of every level is the cluster alone at 1 mol/L, and the etchant together with its waters at 1 mol/L, each in the continuum.", "cluster": {"centre": "Si6", "centre's_charge": 2.18, "centre's_neighbours": [{"atoms": "Si6–O5", "group": "O(Si), which leaves", "length_ang": 1.583, "bond_order": 0.75, "charge": -1.03, "hydrogen_bonds_accepted": 0}, {"atoms": "Si6–F7", "group": "F", "length_ang": 1.579, "bond_order": 0.67, "charge": -0.56, "hydrogen_bonds_accepted": 0, "angle_from_the_leaving_atom": 111}, {"atoms": "Si6–F8", "group": "F", "length_ang": 1.579, "bond_order": 0.67, "charge": -0.56, "hydrogen_bonds_accepted": 0, "angle_from_the_leaving_atom": 111}, {"atoms": "Si6–F9", "group": "F", "length_ang": 1.579, "bond_order": 0.67, "charge": -0.56, "hydrogen_bonds_accepted": 0, "angle_from_the_leaving_atom": 111}], "highest_filled_eV": -12.873, "lowest_empty_eV": 0.439, "imaginary_modes_counted_as_real_per_cm": ["33i", "20i"]}, "etchant_with_its_waters": {"molecules": "OH⁻ + 3 H₂O", "highest_filled_eV": -9.85}}, "mechanism": "associative: the centre takes a new group, and the bond breaks afterwards", "lowest_path_found": [{"point": "the reactants' complex", "molecules": "Si₂O₂F₅⁻ + 4 H₂O", "free_energy_at_25_C_kJ_per_mol": {"ωB97M-V": -47.2, "PBE0-D3(BJ)": -45.6, "r²SCAN-D4": -46.5, "LC-ωPBE-D3(BJ)": -43.1, "ωB97M-V in C-PCM": -47.5}, "energy_without_thermal_terms_by_ωB97M-V_kJ_per_mol": -116.5, "centre": "Si6", "centre's_charge": 2.15, "centre's_neighbours": [{"atoms": "Si6–O5", "group": "O(Si), which leaves", "length_ang": 1.579, "bond_order": 0.79, "charge": -1.02, "hydrogen_bonds_accepted": 0}, {"atoms": "Si6–F7", "group": "F", "length_ang": 1.583, "bond_order": 0.66, "charge": -0.56, "hydrogen_bonds_accepted": 0, "angle_from_the_leaving_atom": 113}, {"atoms": "Si6–F8", "group": "F", "length_ang": 1.583, "bond_order": 0.66, "charge": -0.56, "hydrogen_bonds_accepted": 0, "angle_from_the_leaving_atom": 113}, {"atoms": "Si6–F9", "group": "F", "length_ang": 1.584, "bond_order": 0.67, "charge": -0.56, "hydrogen_bonds_accepted": 0, "angle_from_the_leaving_atom": 110}], "imaginary_modes_counted_as_real_per_cm": ["37i", "17i"]}, {"point": "held point 1", "what": "No lower saddle was found for this part, in which Si6–O13 forms. In its place this is the structure relaxed with Si6–O13 held apart, from which DFT falls to the bonded side when it's let go.", "force_left_on_that_bond_eV_per_ang": 0.04, "free_energy_at_25_C_kJ_per_mol": {"ωB97M-V": -41.4, "PBE0-D3(BJ)": -37.9, "r²SCAN-D4": -41.6, "LC-ωPBE-D3(BJ)": -35.0, "ωB97M-V in C-PCM": -42.8}, "energy_without_thermal_terms_by_ωB97M-V_kJ_per_mol": -119.1, "centre": "Si6", "centre's_charge": 2.14, "centre's_neighbours": [{"atoms": "Si6–O5", "group": "O(Si), which leaves", "length_ang": 1.577, "bond_order": 0.79, "charge": -1.03, "hydrogen_bonds_accepted": 0}, {"atoms": "Si6–F7", "group": "F", "length_ang": 1.588, "bond_order": 0.66, "charge": -0.57, "hydrogen_bonds_accepted": 0, "angle_from_the_leaving_atom": 110}, {"atoms": "Si6–F8", "group": "F", "length_ang": 1.582, "bond_order": 0.66, "charge": -0.56, "hydrogen_bonds_accepted": 0, "angle_from_the_leaving_atom": 114}, {"atoms": "Si6–F9", "group": "F", "length_ang": 1.584, "bond_order": 0.66, "charge": -0.57, "hydrogen_bonds_accepted": 0, "angle_from_the_leaving_atom": 112}, {"atoms": "Si6–O13", "group": "OH₂", "length_ang": 3.369, "bond_order": 0, "charge": -0.84, "hydrogen_bonds_accepted": 0, "angle_from_the_leaving_atom": 77}]}, {"point": "intermediate 1", "what": "an adduct", "molecules": "Si₂H₂O₃F₅⁻ + 3 H₂O", "free_energy_at_25_C_kJ_per_mol": {"ωB97M-V": -57.2, "PBE0-D3(BJ)": -57.4, "r²SCAN-D4": -62.5, "LC-ωPBE-D3(BJ)": -56.6, "ωB97M-V in C-PCM": -62.1}, "energy_without_thermal_terms_by_ωB97M-V_kJ_per_mol": -145.4, "centre": "Si6", "centre's_charge": 2.05, "centre's_neighbours": [{"atoms": "Si6–O5", "group": "O(Si), which leaves", "length_ang": 1.629, "bond_order": 0.7, "charge": -1.03, "hydrogen_bonds_accepted": 0}, {"atoms": "Si6–F7", "group": "F", "length_ang": 1.67, "bond_order": 0.55, "charge": -0.63, "hydrogen_bonds_accepted": 0, "angle_from_the_leaving_atom": 95}, {"atoms": "Si6–F8", "group": "F", "length_ang": 1.631, "bond_order": 0.6, "charge": -0.6, "hydrogen_bonds_accepted": 0, "angle_from_the_leaving_atom": 117}, {"atoms": "Si6–F9", "group": "F", "length_ang": 1.631, "bond_order": 0.6, "charge": -0.6, "hydrogen_bonds_accepted": 0, "angle_from_the_leaving_atom": 117}, {"atoms": "Si6–O13", "group": "OH₂", "length_ang": 1.846, "bond_order": 0.45, "charge": -0.73, "hydrogen_bonds_accepted": 0, "angle_from_the_leaving_atom": 94}]}, {"point": "saddle 1", "what": "Between the two ends of its descents, H14 moves from O13 to O11, H17 moves from O11 to O1 and H18 moves from O12 to O13.", "unstable_mode_per_cm": "553i", "that_mode_mostly_changes": ["O13–H18", "O12–H18"], "free_energy_at_25_C_kJ_per_mol": {"ωB97M-V": -53.8, "PBE0-D3(BJ)": -55.8, "r²SCAN-D4": -64.8, "LC-ωPBE-D3(BJ)": -54.9, "ωB97M-V in C-PCM": -54.0}, "energy_without_thermal_terms_by_ωB97M-V_kJ_per_mol": -136.6, "centre": "Si6", "centre's_charge": 2.02, "centre's_neighbours": [{"atoms": "Si6–O5", "group": "O(Si), which leaves", "length_ang": 1.656, "bond_order": 0.67, "charge": -1.04, "hydrogen_bonds_accepted": 0}, {"atoms": "Si6–F7", "group": "F", "length_ang": 1.639, "bond_order": 0.61, "charge": -0.6, "hydrogen_bonds_accepted": 0, "angle_from_the_leaving_atom": 119}, {"atoms": "Si6–F8", "group": "F", "length_ang": 1.684, "bond_order": 0.52, "charge": -0.65, "hydrogen_bonds_accepted": 0, "angle_from_the_leaving_atom": 93}, {"atoms": "Si6–F9", "group": "F", "length_ang": 1.698, "bond_order": 0.51, "charge": -0.65, "hydrogen_bonds_accepted": 0, "angle_from_the_leaving_atom": 93}, {"atoms": "Si6–O12", "group": "OH₂", "length_ang": 1.712, "bond_order": 0.6, "charge": -0.79, "hydrogen_bonds_accepted": 0, "angle_from_the_leaving_atom": 116}], "other_changing_bonds": [{"atoms": "O11–H14", "length_ang": 1.556, "bond_order": 0.18}, {"atoms": "O12–H18", "length_ang": 1.205, "bond_order": 0.41}, {"atoms": "O13–H14", "length_ang": 1.025, "bond_order": 0.66}, {"atoms": "O13–H18", "length_ang": 1.21, "bond_order": 0.42}]}, {"point": "intermediate 2", "what": "an adduct", "molecules": "Si₂H₂O₃F₅⁻ + 3 H₂O", "free_energy_at_25_C_kJ_per_mol": {"ωB97M-V": -103.2, "PBE0-D3(BJ)": -97.8, "r²SCAN-D4": -101.6, "LC-ωPBE-D3(BJ)": -99.6, "ωB97M-V in C-PCM": -108.1}, "energy_without_thermal_terms_by_ωB97M-V_kJ_per_mol": -188.0, "centre": "Si6", "centre's_charge": 2.02, "centre's_neighbours": [{"atoms": "Si6–O5", "group": "O(Si), which leaves", "length_ang": 1.665, "bond_order": 0.64, "charge": -1.03, "hydrogen_bonds_accepted": 0}, {"atoms": "Si6–F7", "group": "F", "length_ang": 1.638, "bond_order": 0.6, "charge": -0.6, "hydrogen_bonds_accepted": 0, "angle_from_the_leaving_atom": 117}, {"atoms": "Si6–F8", "group": "F", "length_ang": 1.695, "bond_order": 0.51, "charge": -0.65, "hydrogen_bonds_accepted": 0, "angle_from_the_leaving_atom": 91}, {"atoms": "Si6–F9", "group": "F", "length_ang": 1.717, "bond_order": 0.48, "charge": -0.62, "hydrogen_bonds_accepted": 1, "angle_from_the_leaving_atom": 91}, {"atoms": "Si6–O12", "group": "OH", "length_ang": 1.671, "bond_order": 0.69, "charge": -0.88, "hydrogen_bonds_accepted": 1, "angle_from_the_leaving_atom": 122}]}, {"point": "saddle 2", "what": "Between the two ends of its descents, Si6–O12 forms.", "unstable_mode_per_cm": "77i", "that_mode_mostly_changes": ["Si6–O12"], "free_energy_at_25_C_kJ_per_mol": {"ωB97M-V": -73.5, "PBE0-D3(BJ)": -61.7, "r²SCAN-D4": -68.9, "LC-ωPBE-D3(BJ)": -66.5, "ωB97M-V in C-PCM": -79.6}, "energy_without_thermal_terms_by_ωB97M-V_kJ_per_mol": -160.1, "centre": "Si6", "centre's_charge": 1.99, "centre's_neighbours": [{"atoms": "Si6–O5", "group": "O(Si), which leaves", "length_ang": 1.72, "bond_order": 0.56, "charge": -1.03, "hydrogen_bonds_accepted": 0}, {"atoms": "Si6–F7", "group": "F", "length_ang": 1.668, "bond_order": 0.56, "charge": -0.61, "hydrogen_bonds_accepted": 0, "angle_from_the_leaving_atom": 89}, {"atoms": "Si6–F8", "group": "F", "length_ang": 1.641, "bond_order": 0.57, "charge": -0.62, "hydrogen_bonds_accepted": 0, "angle_from_the_leaving_atom": 97}, {"atoms": "Si6–F9", "group": "F", "length_ang": 1.694, "bond_order": 0.53, "charge": -0.64, "hydrogen_bonds_accepted": 0, "angle_from_the_leaving_atom": 168}, {"atoms": "Si6–O10", "group": "OH", "length_ang": 1.694, "bond_order": 0.66, "charge": -0.88, "hydrogen_bonds_accepted": 1, "angle_from_the_leaving_atom": 88}, {"atoms": "Si6–O12", "group": "OH₂", "length_ang": 2.836, "bond_order": 0.07, "charge": -0.8, "hydrogen_bonds_accepted": 0, "angle_from_the_leaving_atom": 88}]}, {"point": "intermediate 3", "what": "an adduct", "molecules": "Si₂H₄O₄F₅⁻ + 2 H₂O", "free_energy_at_25_C_kJ_per_mol": {"ωB97M-V": -79.3, "PBE0-D3(BJ)": -66.0, "r²SCAN-D4": -75.0, "LC-ωPBE-D3(BJ)": -74.3, "ωB97M-V in C-PCM": -84.3}, "energy_without_thermal_terms_by_ωB97M-V_kJ_per_mol": -173.2, "centre": "Si6", "centre's_charge": 1.95, "centre's_neighbours": [{"atoms": "Si6–O5", "group": "O(Si), which leaves", "length_ang": 1.743, "bond_order": 0.53, "charge": -1.04, "hydrogen_bonds_accepted": 0}, {"atoms": "Si6–F7", "group": "F", "length_ang": 1.681, "bond_order": 0.53, "charge": -0.64, "hydrogen_bonds_accepted": 0, "angle_from_the_leaving_atom": 93}, {"atoms": "Si6–F8", "group": "F", "length_ang": 1.698, "bond_order": 0.51, "charge": -0.65, "hydrogen_bonds_accepted": 0, "angle_from_the_leaving_atom": 91}, {"atoms": "Si6–F9", "group": "F", "length_ang": 1.708, "bond_order": 0.51, "charge": -0.65, "hydrogen_bonds_accepted": 0, "angle_from_the_leaving_atom": 175}, {"atoms": "Si6–O10", "group": "OH₂", "length_ang": 1.988, "bond_order": 0.33, "charge": -0.69, "hydrogen_bonds_accepted": 0, "angle_from_the_leaving_atom": 88}, {"atoms": "Si6–O12", "group": "OH", "length_ang": 1.741, "bond_order": 0.57, "charge": -0.89, "hydrogen_bonds_accepted": 1, "angle_from_the_leaving_atom": 89}]}, {"point": "saddle 3", "what": "Between the two ends of its descents, Si6–O5 breaks, H16 moves from O10 to O12, H18 moves from O12 to O11 and H19 moves from O11 to O5.", "unstable_mode_per_cm": "514i", "that_mode_mostly_changes": ["O5–H19", "O11–H19"], "free_energy_at_25_C_kJ_per_mol": {"ωB97M-V": -41.6, "PBE0-D3(BJ)": -34.7, "r²SCAN-D4": -47.6, "LC-ωPBE-D3(BJ)": -40.7, "ωB97M-V in C-PCM": -44.4}, "energy_without_thermal_terms_by_ωB97M-V_kJ_per_mol": -123.8, "centre": "Si6", "centre's_charge": 1.94, "centre's_neighbours": [{"atoms": "Si6–O5", "group": "OH(Si), which leaves", "length_ang": 1.973, "bond_order": 0.34, "charge": -0.93, "hydrogen_bonds_accepted": 0}, {"atoms": "Si6–F7", "group": "F", "length_ang": 1.713, "bond_order": 0.5, "charge": -0.64, "hydrogen_bonds_accepted": 0, "angle_from_the_leaving_atom": 85}, {"atoms": "Si6–F8", "group": "F", "length_ang": 1.694, "bond_order": 0.52, "charge": -0.65, "hydrogen_bonds_accepted": 0, "angle_from_the_leaving_atom": 176}, {"atoms": "Si6–F9", "group": "F", "length_ang": 1.69, "bond_order": 0.52, "charge": -0.65, "hydrogen_bonds_accepted": 0, "angle_from_the_leaving_atom": 87}, {"atoms": "Si6–O10", "group": "OH", "length_ang": 1.741, "bond_order": 0.58, "charge": -0.89, "hydrogen_bonds_accepted": 1, "angle_from_the_leaving_atom": 89}, {"atoms": "Si6–O13", "group": "OH", "length_ang": 1.774, "bond_order": 0.55, "charge": -0.9, "hydrogen_bonds_accepted": 1, "angle_from_the_leaving_atom": 87}], "other_changing_bonds": [{"atoms": "O5–H19", "length_ang": 1.207, "bond_order": 0.41}, {"atoms": "O11–H18", "length_ang": 1.021, "bond_order": 0.66}, {"atoms": "O11–H19", "length_ang": 1.208, "bond_order": 0.42}, {"atoms": "O12–H18", "length_ang": 1.57, "bond_order": 0.17}]}, {"point": "the products' complex", "molecules": "SiH₂O₂F₃⁻ + SiH₂O₂F₂ + 2 H₂O", "free_energy_at_25_C_kJ_per_mol": {"ωB97M-V": -92.8, "PBE0-D3(BJ)": -86.3, "r²SCAN-D4": -92.7, "LC-ωPBE-D3(BJ)": -88.9, "ωB97M-V in C-PCM": -97.3}, "energy_without_thermal_terms_by_ωB97M-V_kJ_per_mol": -180.3, "centre": "Si6", "centre's_charge": 2.0, "centre's_neighbours": [{"atoms": "Si6–O5", "group": "OH(Si), which leaves", "length_ang": 4.129, "bond_order": 0, "charge": -0.92, "hydrogen_bonds_accepted": 1}, {"atoms": "Si6–F7", "group": "F", "length_ang": 1.701, "bond_order": 0.5, "charge": -0.65, "hydrogen_bonds_accepted": 0}, {"atoms": "Si6–F8", "group": "F", "length_ang": 1.643, "bond_order": 0.59, "charge": -0.61, "hydrogen_bonds_accepted": 0}, {"atoms": "Si6–F9", "group": "F", "length_ang": 1.703, "bond_order": 0.5, "charge": -0.66, "hydrogen_bonds_accepted": 0}, {"atoms": "Si6–O10", "group": "OH", "length_ang": 1.687, "bond_order": 0.66, "charge": -0.87, "hydrogen_bonds_accepted": 1}, {"atoms": "Si6–O13", "group": "OH", "length_ang": 1.666, "bond_order": 0.7, "charge": -0.91, "hydrogen_bonds_accepted": 1}]}], "barrier": {"at_25_C_kJ_per_mol": {"ωB97M-V": 61.5, "PBE0-D3(BJ)": 63.1, "r²SCAN-D4": 54.0, "LC-ωPBE-D3(BJ)": 59.0, "ωB97M-V in C-PCM": 63.7}, "range_over_the_methods_kJ_per_mol": 9.7, "that_range_as_percent_of_ωB97M-V's_barrier": 16, "by_ωB97M-V_it_runs": "from intermediate 2 to saddle 3", "its_parts_by_ωB97M-V_kJ_per_mol": {"energy_in_a_vacuum": 113.8, "the_continuum": -49.6, "zero_point_energy": -9.7, "thermal_enthalpy": -5.4, "minus_T_times_entropy": 12.5}, "the_same_rise_by_the_structures'_B3LYP-D4_kJ_per_mol": 65.4}, "rates": [{"celsius": 25, "barrier_by_ωB97M-V_kJ_per_mol": 61.5, "log10_of_the_rate_per_second_with_1_mol_per_L_of_etchant": {"ωB97M-V": 2.0, "PBE0-D3(BJ)": 1.7, "r²SCAN-D4": 3.3, "LC-ωPBE-D3(BJ)": 2.5, "ωB97M-V in C-PCM": 1.6}}, {"celsius": 80, "barrier_by_ωB97M-V_kJ_per_mol": 63.4, "log10_of_the_rate_per_second_with_1_mol_per_L_of_etchant": {"ωB97M-V": 3.5, "PBE0-D3(BJ)": 3.3, "r²SCAN-D4": 4.6, "LC-ωPBE-D3(BJ)": 3.9, "ωB97M-V in C-PCM": 3.2}}], "another_path": {"mechanism": "associative: the centre takes a new group, and the bond breaks afterwards", "points": ["the reactants' complex", "held point 1", "intermediate 1", "saddle 1", "intermediate 2", {"point": "saddle 4", "what": "Between the two ends of its descents, Si6–O5 breaks.", "unstable_mode_per_cm": "52i", "that_mode_mostly_changes": ["O5–Si6"], "free_energy_at_25_C_kJ_per_mol": {"ωB97M-V": -38.4, "PBE0-D3(BJ)": -34.5, "r²SCAN-D4": -41.4, "LC-ωPBE-D3(BJ)": -31.5, "ωB97M-V in C-PCM": -42.7}, "energy_without_thermal_terms_by_ωB97M-V_kJ_per_mol": -114.4, "centre": "Si6", "centre's_charge": 2.1, "centre's_neighbours": [{"atoms": "Si6–O5", "group": "O(Si), which leaves", "length_ang": 2.782, "bond_order": 0.08, "charge": -1.06, "hydrogen_bonds_accepted": 2}, {"atoms": "Si6–F7", "group": "F", "length_ang": 1.592, "bond_order": 0.64, "charge": -0.57, "hydrogen_bonds_accepted": 0, "angle_from_the_leaving_atom": 75}, {"atoms": "Si6–F8", "group": "F", "length_ang": 1.605, "bond_order": 0.63, "charge": -0.59, "hydrogen_bonds_accepted": 0, "angle_from_the_leaving_atom": 174}, {"atoms": "Si6–F9", "group": "F", "length_ang": 1.59, "bond_order": 0.65, "charge": -0.57, "hydrogen_bonds_accepted": 0, "angle_from_the_leaving_atom": 74}, {"atoms": "Si6–O10", "group": "OH", "length_ang": 1.588, "bond_order": 0.86, "charge": -0.93, "hydrogen_bonds_accepted": 0, "angle_from_the_leaving_atom": 81}]}, "the products' complex"], "barrier_at_25_C_kJ_per_mol": {"ωB97M-V": 64.8, "PBE0-D3(BJ)": 63.3, "r²SCAN-D4": 60.2, "LC-ωPBE-D3(BJ)": 68.1, "ωB97M-V in C-PCM": 65.4}}, "net_reaction": {"about": "That bond's reaction with the neutral reagent, between separate molecules in the continuum with no explicit water, each at 1 mol/L but for water, which is pure. Against eight measured equilibria, ωB97M-V's net reactions are 28 kJ/mol (109%) too favourable for the four in which HF replaces a borate's OH, and 6 (47%) off on average for the rest.", "smiles": "O + O[Si](F)(F)O[Si](F)(F)F >> O[Si](F)(F)F + O[Si](O)(F)F", "free_energy_at_25_C_kJ_per_mol": {"ωB97M-V": -11.0, "PBE0-D3(BJ)": -10.4, "r²SCAN-D4": -10.7, "LC-ωPBE-D3(BJ)": -9.6, "CCSD(T)": -7.4, "ωB97M-V in C-PCM": -10.4}, "energy_without_thermal_terms_by_ωB97M-V_kJ_per_mol": 7.2}, "other_saddles_or_held_points": {"about": "These are the structures' own B3LYP-D4 energies, with no thermal terms, above the reactants' complex. None is on the paths above.", "list": [{"between": ["intermediate 3", "an adduct"], "is_a_saddle": true, "energy_kJ_per_mol": -2.2, "changing_bonds_ang": ["O–H 1.31", "O–H 1.03", "O–H 1.13", "O–H 1.52"]}, {"between": ["the reactants' complex", "intermediate 2"], "is_a_saddle": true, "energy_kJ_per_mol": 2.6, "changing_bonds_ang": ["Si–O 2.60"]}, {"between": ["intermediate 2", "an adduct"], "is_a_saddle": true, "energy_kJ_per_mol": 4.6, "changing_bonds_ang": ["O–H 1.22", "O–H 1.21"]}, {"between": ["the products' complex", "an adduct"], "is_a_saddle": true, "energy_kJ_per_mol": 7.1, "changing_bonds_ang": ["O–Si 2.23"]}, {"between": ["the products' complex", "an adduct"], "is_a_saddle": true, "energy_kJ_per_mol": 9.0, "changing_bonds_ang": ["O–H 1.27", "O–Si 1.98", "O–H 1.16"]}, {"between": ["intermediate 3", "an adduct"], "is_a_saddle": true, "energy_kJ_per_mol": 9.4, "changing_bonds_ang": ["O–H 1.20", "O–H 1.21"]}]}, "starts_in_the_search": 9864, "series": ["SiF₃ bound to another Si through O, in which what changes is the group that leaves", "SiF₃–OSi(OH)F₂ with each etchant"], "structures_ang": {"the separate cluster": ["O -0.432 1.867 -1.147", "Si -0.924 0.371 -0.871", "F -2.399 0.310 -0.282", "F -0.963 -0.514 -2.192", "O 0.076 -0.316 0.177", "Si 1.107 -0.892 1.232", "F 1.940 -2.084 0.618", "F 0.362 -1.435 2.514", "F 2.125 0.220 1.701", "H -0.892 2.473 -1.750"], "the reactants' complex": ["O 0.088 -0.924 1.036", "Si 0.590 0.250 1.927", "F 2.016 0.004 2.628", "F -0.366 0.604 3.172", "O 0.775 1.681 1.140", "Si 0.660 2.631 -0.115", "F 1.547 2.143 -1.332", "F -0.826 2.762 -0.646", "F 1.147 4.093 0.251", "O -2.201 -0.384 -0.444", "O -0.733 -0.024 -2.851", "O 1.182 -1.321 -1.391", "O -0.858 -3.289 1.925", "H -0.517 -2.414 1.604", "H -1.800 -0.195 -1.319", "H 0.040 -0.441 -2.393", "H -0.458 0.886 -3.033", "H 2.069 -0.933 -1.376", "H 0.823 -1.188 -0.472", "H -1.421 -0.598 0.119", "H -1.759 -3.343 1.572"], "held point 1": ["O -0.600 -1.172 -1.392", "Si 0.664 -0.567 -2.063", "F 1.569 -1.617 -2.885", "F 0.364 0.568 -3.168", "O 1.736 0.146 -1.040", "Si 2.220 0.695 0.357", "F 3.409 -0.195 0.918", "F 1.107 0.691 1.482", "F 2.795 2.166 0.246", "O -2.151 0.661 -0.112", "O -0.266 -2.264 1.032", "O -1.899 -0.561 2.419", "O -0.348 2.725 -0.437", "H -1.640 -0.030 -0.609", "H -2.122 0.344 0.818", "H -0.553 -3.188 0.998", "H -0.396 -1.913 0.106", "H -1.345 -0.068 3.041", "H -1.290 -1.221 2.000", "H -1.020 2.008 -0.316", "H -0.232 2.791 -1.396"], "intermediate 1": ["O -1.135 -0.082 -1.607", "Si -1.113 -1.434 -0.821", "F -2.364 -1.581 0.197", "F -1.307 -2.725 -1.778", "O 0.196 -1.779 0.066", "Si 1.600 -1.469 0.831", "F 1.995 -3.074 1.066", "F 1.539 -1.237 2.444", "F 2.929 -1.262 -0.091", "O -0.611 1.425 1.902", "O -2.175 1.949 -0.238", "O 1.099 1.277 -1.680", "O 1.422 0.365 0.718", "H -1.812 1.219 -0.819", "H -1.092 0.781 2.444", "H -1.231 1.656 1.156", "H -1.915 2.776 -0.670", "H 1.706 0.908 -2.339", "H 0.239 0.761 -1.777", "H 1.399 0.753 -0.224", "H 0.632 0.772 1.221"], "saddle 1": ["O -1.224 0.201 1.500", "Si -1.121 1.686 1.011", "F -2.567 2.359 0.725", "F -0.525 2.681 2.142", "O -0.196 1.968 -0.296", "Si 0.124 1.137 -1.692", "F 0.137 1.957 -3.112", "F 1.786 1.390 -1.577", "F -1.511 0.775 -1.973", "O -1.475 -1.794 -0.240", "O 1.002 -1.060 2.148", "O 0.421 -0.541 -1.530", "O 2.212 -1.317 -0.113", "H 1.787 -1.241 0.816", "H -2.366 -1.801 -0.622", "H 1.484 -0.509 2.784", "H 0.155 -0.556 1.939", "H 1.355 -0.927 -0.874", "H -0.371 -1.081 -1.210", "H -1.484 -1.065 0.449", "H 2.376 -2.261 -0.273"], "intermediate 2": ["O 0.016 1.702 1.725", "Si -1.171 1.917 0.681", "F -2.486 1.103 1.117", "F -1.616 3.452 0.807", "O -0.855 1.643 -0.861", "Si -0.536 0.454 -1.982", "F -1.807 -0.101 -2.852", "F -0.241 1.621 -3.175", "F -0.847 -0.776 -0.823", "O -1.101 -2.085 1.573", "O 1.158 -0.569 2.118", "O 0.994 -0.189 -2.173", "O 2.609 -1.072 -0.143", "H 1.712 -0.772 1.322", "H -1.873 -1.743 2.050", "H 0.483 0.803 1.866", "H 0.389 -1.183 2.045", "H 2.021 -0.801 -0.888", "H 1.535 0.274 -2.830", "H -1.141 -1.657 0.694", "H 2.757 -2.021 -0.271"], "saddle 2": ["O 1.567 0.231 -1.920", "Si 0.006 0.536 -2.171", "F -0.048 1.932 -2.964", "F -0.574 -0.507 -3.253", "O -0.947 0.491 -0.911", "Si -1.432 1.330 0.509", "F -0.470 2.616 0.057", "F -2.909 1.793 -0.035", "F -1.594 2.086 2.017", "O -1.635 -0.176 1.258", "O -0.481 -2.445 0.348", "O 1.176 0.909 1.543", "O 1.964 -1.380 0.141", "H 1.804 -0.399 -1.181", "H -1.823 -0.117 2.205", "H -0.940 -1.636 0.697", "H -0.615 -3.127 1.024", "H 2.701 -2.003 0.217", "H 1.560 0.116 1.113", "H 1.568 1.656 1.068", "H 1.122 -1.905 0.239"], "intermediate 3": ["O 0.889 -0.605 -2.273", "Si 0.017 0.752 -2.282", "F 0.640 1.722 -3.411", "F -1.420 0.395 -2.916", "O -0.081 1.564 -0.931", "Si -0.819 1.452 0.644", "F -0.480 3.057 1.014", "F -2.336 1.839 -0.013", "F -1.575 1.189 2.153", "O -1.361 -0.401 0.171", "O -0.111 -2.517 1.141", "O 0.667 0.803 1.277", "O 1.986 -1.113 0.084", "H 1.368 -0.845 -1.428", "H -2.319 -0.544 0.200", "H -0.920 -1.187 0.618", "H -0.061 -2.558 2.109", "H 2.946 -1.057 0.196", "H 0.600 0.609 2.222", "H 1.584 -0.331 0.576", "H 0.784 -2.226 0.849"], "saddle 3": ["O -1.355 -1.685 -2.305", "Si -1.219 -0.106 -2.042", "F -2.655 0.606 -2.080", "F -0.460 0.606 -3.263", "O -0.414 0.210 -0.681", "Si -0.539 -0.859 0.973", "F -2.220 -0.881 0.644", "F -0.768 -1.774 2.380", "F -0.735 0.609 1.788", "O 1.182 -0.690 1.174", "O 0.773 2.303 -0.480", "O 2.504 1.566 1.279", "O -0.319 -2.302 -0.035", "H 2.392 1.966 2.155", "H 1.664 -1.406 0.739", "H 2.039 0.674 1.325", "H 0.176 2.987 -0.135", "H 1.488 2.147 0.233", "H 0.167 1.262 -0.565", "H -0.722 -3.076 0.382", "H -0.979 -2.155 -1.485"], "the products' complex": ["O -0.786 -2.134 1.113", "Si -1.203 -0.850 1.971", "F -2.473 -1.294 2.846", "F -0.117 -0.479 3.090", "O -1.535 0.504 1.171", "Si 1.715 -0.490 -1.174", "F 1.785 -0.291 0.515", "F 3.356 -0.558 -1.219", "F 1.672 -0.768 -2.854", "O 0.843 -1.910 -0.906", "O -1.770 0.550 -1.422", "O 0.359 2.559 0.795", "O 0.962 0.979 -1.394", "H 0.864 1.534 -0.583", "H 0.559 -2.369 -1.710", "H 1.033 2.586 1.491", "H -0.308 1.917 1.115", "H -1.706 0.504 0.173", "H -2.283 1.304 -1.753", "H -0.826 0.768 -1.609", "H -0.141 -2.062 0.343"], "saddle 4": ["O -2.321 -1.003 0.845", "Si -1.568 -1.068 -0.593", "F -2.698 -0.752 -1.716", "F -1.304 -2.640 -0.879", "O -0.287 -0.182 -0.785", "Si 2.059 -1.133 0.369", "F 0.894 -1.860 1.175", "F 3.379 -1.821 0.965", "F 2.075 -1.648 -1.135", "O 2.265 0.420 0.631", "O -1.519 0.980 2.479", "O 0.752 0.476 -3.155", "O 0.162 1.956 0.520", "H -2.032 -0.296 1.485", "H 1.523 1.098 0.591", "H -0.971 0.665 3.215", "H -0.898 1.466 1.887", "H 0.141 1.125 -3.532", "H 0.345 0.222 -2.281", "H -0.153 1.213 -0.097", "H 0.154 2.781 0.011"]}, "run_times": ["search by a learned potential (OrbMol-v2) plus a model of solvation, 2 runs (11 to 21 atoms): 298 to 1,140 s each on 16 vCPUs (AMD EPYC).", "convergence of saddles, with the descents to their ends, by B3LYP-D4 in C-PCM water, in PySCF, 14 runs (21 atoms): 211 to 926 s each on 8 vCPUs (AMD EPYC, Intel Xeon).", "relaxation of the lowest candidates by B3LYP-D4 in C-PCM water, in PySCF, 5 runs (21 atoms): 291 to 408 s each on 8 vCPUs (AMD EPYC, Intel Xeon).", "vibrations by B3LYP-D4 in C-PCM water, in PySCF, 10 runs (21 atoms): 542 to 1,031 s each on 16 vCPUs (AMD EPYC, Intel Xeon).", "def2-TZVPD single points in PySCF, in four functionals in SMD water, and in ωB97M-V also in C-PCM and a vacuum, 22 runs (3 to 21 atoms): 18 to 1,479 s each on 4 vCPUs (AMD EPYC, Intel Xeon).", "search by a learned potential (OrbMol-v2) plus a model of solvation, 4 runs (3 to 10 atoms): 10 to 264 s each on 4 vCPUs (AMD EPYC).", "relaxation of the lowest candidates by B3LYP-D4 in C-PCM water, in PySCF, 5 runs (3 to 11 atoms): 16 to 411 s each on 4 vCPUs (AMD EPYC).", "vibrations by B3LYP-D4 in C-PCM water, in PySCF, 5 runs (3 to 11 atoms): 7 to 162 s each on 4 vCPUs (AMD EPYC)."]}